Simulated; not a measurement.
{"formula": "CoCr2O4", "space_group": "Fd-3m", "property": "relaxed structure and ground state", "method": {"name": "r²SCAN+D3", "program": "dft", "in_general": "The crystal is relaxed with density functional theory in a plane-wave PAW code, using r²SCAN+D3, with spin. That is r²SCAN, a meta-GGA functional, with the D3(BJ) correction for dispersion forces. DFT starts from a learned potential's guess (PET-MAD or PET-OMat) where that lies near the starting structure, and from the starting structure too where the guess goes far. A few collinear magnetic orders are tried wherever a moment survives, and the relaxation keeps the starting symmetry unless such an order lowers it. All this is at 0 K, for perfectly ordered crystals, without zero-point energy, spin–orbit coupling or a Hubbard U. D3 adds an attraction between pairs of atoms, whose strength goes by their elements and their numbers of neighbours. It is used with Becke–Johnson damping and without its three-body term. D4 has one, but its pair terms differ too, since they depend on charges and have other fitted numbers. In the binding between layers, chains or molecules, that difference outweighed the triples in about half of 38 crystals that we compared. For some elements the pairs' strength can change abruptly with the number of neighbours, which put steps of up to 75 meV per atom in the energies of their measured crystals as we scaled the cells. Such steps turned up with Cr, Mn, Fe, Co, Ni, Ge, Mo, Tc, Ru, Pd, In, Sn, W, Re, Tl and Pb, though seldom with some of them."}, "notes": ["The dispersion term of r²SCAN+D3 can change abruptly with an atom's number of neighbours. As we scaled measured crystals' cells, this put steps of up to 53 meV per atom in the energies of some with Cr, and of up to 15 meV per atom in the energies of some with Co. We didn't check this crystal or its elements' references for such a step. One could make its cell and energy wrong."], "caution": "Some of these results are doubtful; see the notes after them.", "values": {"volume_Å3_per_atom": 10.18, "density_g_per_cm3": 5.29, "formation_energy_eV_per_atom": -2.14, "band_gap_eV": 1.66, "least_direct_gap_eV": 1.68, "magnetic_order": "ferrimagnetic", "net_spin_moment_μB_per_formula_unit": 3.0, "largest_atomic_spin_moment_μB": 2.41}, "structure": {"origin_choice": 2, "cell": {"a": 8.293}, "sites": [["Co", "8a", 0.125, 0.125, 0.125], ["Cr", "16d", 0.5, 0.5, 0.5], ["O", "32e", 0.2613, 0.2613, 0.2613]], "relaxed_in": "r²SCAN+D3", "starting_structure": "a measured one from the Crystallography Open Database", "before_relaxation": {"space_group": "Fd-3m", "origin_choice": 2, "cell": {"a": 8.335}, "sites": [["Co", "8a", 0.125, 0.125, 0.125], ["Cr", "16d", 0.5, 0.5, 0.5], ["O", "32e", 0.261, 0.261, 0.261]]}}, "measured": ["Measured at an unlisted temperature: a = 8.335 Å (Polyhedron, 1986; COD 9013147). The relaxed volume is 1.5% smaller. In the measured cell, the relaxed fractional coordinates put every atom within 0.01 Å of its measured place."], "notes_on_the_results": {"notes": ["Relaxed CoCr₂O₄: space group Fd-3m, 14 atoms in the primitive cell, 10.18 Å³ per atom, 5.29 g/cm³", "Neighbours: Co has 4 O at 1.96 Å [CoO₄ tetrahedron]. Cr has 6 O at 1.98 Å [CrO₆ octahedron, angles 84 to 96°]. O has 1 Co at 1.96 Å and 3 Cr at 1.98 Å. The shortest Cr–Cr distance is 2.93 Å, Co–Cr 3.44 Å and Co–Co 3.59 Å.", "Formation energy: −2.140 eV per atom, from ferromagnetic fcc Co (space group Fm-3m; r²SCAN+D3 puts this form 24 meV per atom lower than hcp Co), antiferromagnetic bcc Cr (space group Im-3m) and O₂ molecules.", "Magnetism: ferrimagnetic, with a net moment of 3.00 μB per formula unit (μ₀M = 0.490 T). Spins are parallel out to 2.93 Å, and opposed in all of the Co–Cr pairs at 3.44 Å and in none of the Co–Co pairs at 3.59 Å. The moments within atomic spheres, whose radii are about 0.4 of each atom's shortest bond and so grow with it, are Co −2.38, Cr 2.41, O −0.03 μB.", "This is the lowest state found from 11 collinear starts. On the structure relaxed from parallel spins, rougher runs with fewer k-points give the states these energies in meV per Co or Cr atom, by the share of pairs that are opposed: this order (none of Cr–Cr at 2.94 Å, all of Co–Cr at 3.45 Å and none of Co–Co at 3.60 Å), −84; half of Cr–Cr at 2.94 Å, 3/4 of Co–Cr at 3.45 Å and none of Co–Co at 3.60 Å, −79; 2/3 of Cr–Cr at 2.94 Å, half of Co–Cr at 3.45 Å and half of Co–Co at 3.60 Å, −66; parallel, 0. With each relaxed and with the full k-points, this state lies 86 meV per Co or Cr atom below parallel spins. The list leaves out further states, from −66 up.", "Band gap (r²SCAN+D3): 1.66 eV, indirect, from a point near k = (0.81, 0.33, 0.05) to a point near k = (0.9, 0, 0). At their nearest, the two edges' k-points lie 0.27 Å⁻¹ apart. Both edges belong to the majority spin. The least direct gap within one spin is 1.68 eV, at a point near k = (0.9, 0, 0). Here k is in the reciprocal axes of the conventional cell."], "on_the_method": {"caveats": ["D3's coefficients change steeply with this crystal's size, which may have given it a false cell, energy, modulus or magnetic order."]}}, "run_times": {"this_calculation": ["r²SCAN+D3 single point, 14 runs: from 8 s (14 atoms, 4×4×4 k-mesh, light settings) to 50 s (14 atoms, 7×7×7 k-mesh, spin-polarised) on 4 vCPUs, summing to 5.9 min.", "r²SCAN+D3 single point (28 atoms, 32 k-points, spin-polarised, light settings): 9 s on 16 vCPUs (AMD EPYC).", "r²SCAN+D3 relaxation, 3 runs (14 atoms, 4×4×4 k-mesh, spin-polarised): from 35 s to 46 s (both of those: 5 steps) on 4 vCPUs (AMD EPYC), summing to 2.0 min.", "r²SCAN+D3 single point with band energies (14 atoms, 7×7×7 k-mesh, bands at 34 k-points, spin-polarised): 8 s on 16 vCPUs (AMD EPYC).", "r²SCAN+D3 single point with band energies, 2 runs (14 atoms, 7×7×7 k-mesh, spin-polarised): 20 s (bands at 6 k-points) and 28 s (bands at 20 k-points) on 4 vCPUs (AMD EPYC).", "s-dftd3, D3 dispersion energies at several volumes (14 atoms): 1 s on 4 vCPUs (AMD EPYC).", "Together these used 39 vCPU-minutes."]}}